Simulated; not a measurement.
{"formula": "ZnIn2Cl4", "space_group": "P2_1/m", "property": "relaxed structure and formation energy", "method": {"name": "r²SCAN+rVV10", "program": "dft"}, "notes": ["The hull is built from a list of measured and predicted phases of these elements, in the same method. Most of those were relaxed by a learned potential and then loosely by DFT, which in a few left the potential's cell as it was.", "A label such as In1 counts that element's sites, in the structure's order.", "The formation energy is relative to hcp Zn, fcc In and Cl₂ molecules.", "The gap of a halide in r²SCAN+rVV10 is typically 25 to 35% too narrow, by our tests."], "caution": "Some of these results are doubtful; see the notes after them.", "values": {"formation_energy_eV_per_atom": -1.181, "energy_above_hull_meV_per_atom": 7, "cohesive_energy_eV_per_atom": 2.93, "band_gap_eV": 2.82, "gap_is_direct": false, "least_direct_gap_eV": 2.86, "density_g_per_cm3": 3.76, "volume_Å3_per_atom": 27.58, "magnetic_order": "none", "dimensions_of_bonding": 3, "is_polar": false, "nearest_neighbours_Å": {"Zn–Cl": 2.24, "In–Cl": 2.99}, "neighbours": {"Zn": "4 Cl (1 at 2.24, 2 at 2.26 and 1 at 2.28 Å) [ZnCl₄ tetrahedron, angles 105 to 111°]", "In1": "8 Cl at 3.14 to 3.57 Å [2 more Cl at 4.26 Å]", "In2": "5 Cl at 2.99 to 3.52 Å [4 more Cl at 3.77 to 3.83 Å]", "Cl1": "1 Zn at 2.28 Å and 3 In (1 at 2.99, 1 at 3.29 and 1 at 3.52 Å)", "Cl2": "1 Zn at 2.24 Å and 4 In (1 at 3.14, 1 at 3.16 and 2 at 3.57 Å)", "Cl3": "1 Zn at 2.26 Å and 3 In (1 at 3.06, 1 at 3.14 and 1 at 3.31 Å)"}, "shortest_distances_of_other_pairs_Å": {"Zn–In": 3.76}, "lowest_mixture_of_other_formulas": [{"formula": "In7Cl9", "space_group": "Pa-3", "share_of_atoms": 0.508, "formation_energy_eV_per_atom": -1.137, "structure_is_from": "the Materials Project"}, {"formula": "ZnCl2", "space_group": "P4_2/nmc", "share_of_atoms": 0.429, "formation_energy_eV_per_atom": -1.424, "structure_is_from": "the Materials Project"}, {"formula": "In", "share_of_atoms": 0.064}], "energy_above_that_mixture_meV_per_atom": 7}, "structure": {"cell": {"a": 6.477, "b": 6.894, "c": 9.473, "beta": 114.12}, "sites": [["Zn", "2e", 0.2166, 0.25, 0.2777], ["In", "2e", 0.6711, 0.25, 0.9196], ["In", "2e", 0.8471, 0.25, 0.5061], ["Cl", "2e", 0.4081, 0.25, 0.5398], ["Cl", "2e", 0.4632, 0.25, 0.1669], ["Cl", "4f", -0.0151, 0.5095, 0.1972]], "relaxed_in": "r²SCAN+rVV10", "before_relaxation": {"source": "a calculated one from the Open Quantum Materials Database", "space_group": "P2_1/m", "cell": {"a": 6.968, "b": 7.126, "c": 9.132, "beta": 109.99}, "sites": [["Zn", "2e", 0.2254, 0.25, 0.2889], ["In", "2e", 0.7262, 0.25, 0.9335], ["In", "2e", 0.794, 0.25, 0.4667], ["Cl", "2e", 0.4021, 0.25, 0.5509], ["Cl", "2e", 0.4436, 0.25, 0.1517], ["Cl", "4f", 0.0082, 0.5019, 0.2199]]}}, "notes_on_the_results": {"notes": ["DFT reaches this structure both by itself and after a learned potential has taken the relaxation's first steps. No distortion of lower symmetry was looked for, except any that an order of spins or orbitals brings, so the crystal may be unstable against one.", "Through its 4 Cl, Zn shares edges with 4 In, and corners with 5 In. Through its 8 Cl, In1 shares a face with 1 In, edges with 3 Zn and 4 In, and corners with 2 Zn and 8 In. Through its 5 Cl, In2 shares a face with 1 In, an edge with 1 Zn, and corners with 3 Zn and 8 In (In–Cl–In 99 to 170°).", "Another structure of this formula, one built by analogy with a form of Tl₂ZnI₄, in space group P2_1, is level with the crystal, and has nearly the same volume.", "No moments survive from a start with parallel spins.", "The band gap is indirect, from a point near k = (0.43, 0.03, −0.03) to a point near k = (0.5, 0.25, 0). At their nearest, the two edges' k-points lie 0.21 Å⁻¹ apart. The least direct gap lies at a point near k = (0.48, 0.2, −0.01). Here k is in the reciprocal axes of the conventional cell."], "on_the_method": {"known_error": "On compounds with a large volume per atom in our tests, it missed measured formation enthalpies by 0.06 eV per atom and volumes by 1.7% on average. Its competing phases and elements may have used any of our builds. Put on one zero, their energies agreed within 0.13 meV per atom in nine of ten, but about one magnetic run in fifty ended in another state."}}, "run_times": {"relaxation_and_ground_state": ["The learned potential PET-MAD, first guess at the structure, which DFT may not use (14 atoms): 15 s on 4 vCPUs (AMD EPYC).", "r²SCAN+rVV10 single point, 2 runs (14 atoms, 24 k-points, spin-polarised): 15 to 22 s each on 4 vCPUs (Intel Xeon).", "r²SCAN+rVV10 relaxation, 5 runs (14 atoms): from 8 s (16 k-points, 8 steps) to 22 s (24 k-points, 10 steps) on 16 vCPUs (Intel Xeon), summing to 59 s.", "r²SCAN+rVV10 single point with band energies, 2 runs (14 atoms, 24 k-points): 6 s (bands at 85 k-points) and 14 s (bands at 53 k-points) on 16 vCPUs.", "r²SCAN+rVV10 single point with band energies (14 atoms, 24 k-points, bands at 17 k-points): 20 s on 4 vCPUs (Intel Xeon).", "Together these used 26 vCPU-minutes."]}}